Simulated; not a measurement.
{"formula": "SrPdAs2", "space_group": "Cmcm", "property": "relaxed structure and formation energy", "method": {"name": "r²SCAN", "program": "dft", "known_error": "On compounds other than oxides and halides in our tests, it missed measured formation enthalpies by 0.06 eV per atom and volumes by 1.6% on average. Its competing phases and elements may have used any of our builds. Put on one zero, their energies agreed within 0.13 meV per atom in nine of ten, but about one magnetic run in fifty ended in another state."}, "notes": ["A learned potential took the relaxation's first steps, and DFT finished it. No distortion of lower symmetry was looked for, except any that an order of spins or orbitals brings, so the crystal may be unstable against one.", "The hull is built from a list of measured and predicted phases of these elements, in the same method. Most of those were relaxed by a learned potential and then loosely by DFT, which in a few left the potential's cell as it was.", "In our tests the cohesive energies of 22 transition metals missed by 0.4 eV per atom on average, and a compound carries its elements' errors in proportion.", "The states at the Fermi level are averaged over about 0.1 eV.", "A label such as As1 counts that element's sites, in the structure's order.", "The formation energy is relative to fcc Sr (ferromagnetic in r²SCAN, unlike the real metal; the moments lower that metal by about 8 meV per Sr atom), fcc Pd (ferromagnetic in r²SCAN, unlike the real metal; the moments lower that metal by about 10 meV per Pd atom) and black As (not its usual form).", "Our list of phases has no other structure of this formula, so none was compared."], "structure": {"cell": {"a": 4.508, "b": 16.925, "c": 4.641}, "sites": [["Sr", "4c", 0, 0.1059, 0.25], ["Pd", "4c", 0, 0.3168, 0.25], ["As", "4c", 0, 0.4654, 0.25], ["As", "4c", 0, 0.7473, 0.25]], "relaxed_in": "r²SCAN", "before_relaxation": {"source": "a calculated one from the Alexandria database", "space_group": "Cmcm", "cell": {"a": 4.553, "b": 17.172, "c": 4.627}, "sites": [["Sr", "4c", 0, 0.1067, 0.25], ["Pd", "4c", 0, 0.3177, 0.25], ["As", "4c", 0, 0.4645, 0.25], ["As", "4c", 0, 0.7482, 0.25]]}}, "values": {"formation_energy_eV_per_atom": -0.874, "energy_above_hull_meV_per_atom": 7, "cohesive_energy_eV_per_atom": 3.78, "band_gap_eV": 0.0, "states_at_fermi_level_per_eV_per_atom": 0.31, "unenhanced_sommerfeld_coefficient_mJ_per_K2_per_mol_of_atoms": 0.73, "density_g_per_cm3": 6.45, "volume_Å3_per_atom": 22.13, "magnetic_order": "none", "dimensions_of_bonding": 3, "is_polar": false, "nearest_neighbours_Å": {"Pd–As": 2.52, "Sr–As": 3.28}, "neighbours": {"Sr": "10 As at 3.28 to 3.45 Å", "Pd": "5 As (1 at 2.52, 2 at 2.54 and 2 at 2.56 Å) [distorted PdAs₅ square pyramid]", "As1": "1 Pd at 2.52 Å, 2 As at 2.60 Å and 6 Sr (2 at 3.28 and 4 at 3.45 Å)", "As2": "4 Pd (2 at 2.54 and 2 at 2.56 Å) and 4 Sr (2 at 3.29 and 2 at 3.40 Å)"}, "shortest_distances_of_other_pairs_Å": {"Sr–Pd": 3.49, "Pd–Pd": 3.95}, "lowest_mixture_of_other_formulas": [{"formula": "SrPd4As6", "space_group": "C2/c", "share_of_atoms": 0.362, "formation_energy_eV_per_atom": -0.581, "structure_is_by_analogy": true}, {"formula": "Sr3As4", "space_group": "Fdd2", "share_of_atoms": 0.322, "formation_energy_eV_per_atom": -1.151, "structure_is_from": "the Materials Project"}, {"formula": "Sr2Pd3As3", "space_group": "Immm", "share_of_atoms": 0.316, "formation_energy_eV_per_atom": -0.951, "structure_is_by_analogy": true}], "energy_above_that_mixture_meV_per_atom": 7}, "notes_on_the_results": {"notes": ["Through its 10 As, Sr shares faces with 6 Sr and 5 Pd, edges with 8 Sr, and corners with 4 Sr and 6 Pd. Through its 5 As, Pd shares faces with 5 Sr, edges with 4 Pd, and corners with 6 Sr and 4 Pd (Pd–As–Pd 125 to 130°).", "The relaxed crystal is itself among the listed phases, one built by analogy with a form of BaPdAs₂.", "No lower state came from starting with parallel or opposed spins."]}, "run_times": {"relaxation_and_ground_state": ["The learned potential PET-MAD, first guess at the structure, which DFT may not use (8 atoms): 16 s on 4 vCPUs (Intel Xeon).", "r²SCAN single point, 8 runs (8 atoms): from 10 s (216 k-points, light settings) to 27 s (540 k-points) on 4 vCPUs (AMD EPYC), summing to 2.2 min.", "r²SCAN single point, 4 runs (16 atoms, spin-polarised, light settings): from 12 s (120 k-points) to 19 s (144 k-points) on 16 vCPUs (AMD EPYC), summing to 58 s.", "r²SCAN relaxation, 2 runs (8 atoms): 11 s (216 k-points, 7 steps) and 15 s (540 k-points, 5 steps) on 16 vCPUs (AMD EPYC).", "r²SCAN single point with band energies (8 atoms, 280 k-points, bands at 220 k-points): 9 s on 16 vCPUs (AMD EPYC).", "Together these used 35 vCPU-minutes."]}}